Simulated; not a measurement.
{"formula": "La8C3NCl4", "space_group": "R-3m", "property": "relaxed structure and formation energy", "method": {"name": "r²SCAN", "program": "dft", "known_error": "On compounds other than oxides and halides in our tests, it missed measured formation enthalpies by 0.06 eV per atom and volumes by 1.6% on average. Its competing phases and elements may have used any of our builds. Put on one zero, their energies agreed within 0.13 meV per atom in nine of ten, but about one magnetic run in fifty ended in another state."}, "notes": ["A learned potential took the relaxation's first steps, and DFT finished it. No distortion of lower symmetry was looked for, except any that an order of spins or orbitals brings, so the crystal may be unstable against one.", "The hull is built from a list of measured and predicted phases of these elements, in the same method. Most of those were relaxed by a learned potential and then loosely by DFT, which in a few left the potential's cell as it was.", "The states at the Fermi level are averaged over about 0.1 eV.", "A label such as La1 counts that element's sites, in the structure's order.", "The formation energy is relative to double hcp La, graphite, N₂ molecules and Cl₂ molecules.", "Our list of phases has no other structure of this formula, so none was compared."], "values": {"formation_energy_eV_per_atom": -1.418, "energy_above_hull_meV_per_atom": 1, "cohesive_energy_eV_per_atom": 5.44, "band_gap_eV": 0.0, "states_at_fermi_level_per_eV_per_atom": 0.39, "unenhanced_sommerfeld_coefficient_mJ_per_K2_per_mol_of_atoms": 0.93, "density_g_per_cm3": 5.82, "volume_Å3_per_atom": 23.22, "magnetic_order": "none", "dimensions_of_bonding": 3, "is_polar": false, "nearest_neighbours_Å": {"La–N": 2.6, "La–C": 2.63, "La–Cl": 3.14}, "neighbours": {"La1": "3 C at 2.63 Å, 3 Cl at 3.14 Å and 9 La (3 at 3.60 and 6 at 3.84 Å) [LaC₃Cl₃ octahedron, angles 75 to 95°]", "La2": "1 N at 2.60 Å, 2 C at 2.63 Å, 3 Cl (2 at 3.15 and 1 at 3.17 Å) and 9 La at 3.56 to 3.87 Å [LaNC₂Cl₃ octahedron, angles 75 to 95°]", "C": "6 La at 2.63 Å", "N": "6 La at 2.60 Å", "Cl1": "6 La at 3.17 Å", "Cl2": "6 La (2 at 3.14 and 4 at 3.15 Å)"}, "lowest_mixture_of_other_formulas": [{"formula": "La6C2NCl3", "space_group": "C2/m", "share_of_atoms": 0.75, "formation_energy_eV_per_atom": -1.472, "structure_is_from": "Alexandria"}, {"formula": "La2CCl", "space_group": "R-3m", "share_of_atoms": 0.25, "formation_energy_eV_per_atom": -1.264, "structure_is_from": "the Materials Project"}], "energy_above_that_mixture_meV_per_atom": 1}, "structure": {"cell": {"a": 7.67, "c": 21.881}, "sites": [["La", "6c", 0, 0, 0.2317], ["La", "18h", 0.1652, 0.8348, 0.5641], ["C", "9d", 0.5, 0, 0.5], ["N", "3b", 0, 0, 0.5], ["Cl", "3a", 0, 0, 0], ["Cl", "9e", 0.5, 0, 0]], "relaxed_in": "r²SCAN", "before_relaxation": {"source": "a calculated one from the Alexandria database", "space_group": "R-3m", "cell": {"a": 7.639, "c": 22.098}, "sites": [["La", "6c", 0, 0, 0.2312], ["La", "18h", 0.1652, 0.8348, 0.5637], ["C", "9d", 0.5, 0, 0.5], ["N", "3b", 0, 0, 0.5], ["Cl", "3a", 0, 0, 0], ["Cl", "9e", 0.5, 0, 0]]}}, "notes_on_the_results": {"notes": ["Through its 3 C and 3 Cl, La1 shares edges with 12 La, and corners with 6 La (La–C/Cl–La 180°). Through its 2 C, 1 N and 3 Cl, La2 shares edges with 12 La, and corners with 6 La (La–N/C/Cl–La 180°).", "The relaxed crystal is itself among the listed phases, one from Alexandria.", "Weak moments appear on a coarse mesh of k-points, but not on the finest."]}, "run_times": {"relaxation_and_ground_state": ["The learned potential PET-MAD, first guess at the structure, which DFT may not use (16 atoms): 10 s on 4 vCPUs (Intel Xeon).", "r²SCAN single point, 3 runs (16 atoms): from 21 s (108 k-points, light settings) to 67 s (98 k-points, spin-polarised, light settings) on 4 vCPUs (Intel Xeon), summing to 2.2 min.", "r²SCAN single point, 8 runs (spin-polarised): from 12 s (16 atoms, 108 k-points, light settings) to 89 s (16 atoms, 675 k-points) on 16 vCPUs (Intel Xeon), summing to 3.7 min.", "r²SCAN relaxation (16 atoms, 100 k-points, spin-polarised, 5 steps): 34 s on 16 vCPUs (Intel Xeon).", "r²SCAN single point with band energies (16 atoms, 5×5×5 k-mesh, bands at 90 k-points): 31 s on 16 vCPUs (Intel Xeon).", "Together these used 86 vCPU-minutes."]}}